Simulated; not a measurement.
{"formula": "AuIrS2", "space_group": "P6_3/mmc", "property": "Mössbauer parameters", "of": {"nucleus": "193Ir"}, "method": {"name": "r²SCAN", "program": "dft", "known_error": "These runs use's own PAW data, which differ from the ground state's."}, "notes": ["Spin–orbit coupling is left out, which can move the gradients at and beside Au and Ir. In our tests it moved some heavy elements' by next to nothing, and Bi's in Bi₂Se₃ by over half.", "The remaining notes are on the crystal's structure and ground state.", "The gap in r²SCAN is typically 20 to 30% too narrow, by our tests."], "structure": {"cell": {"a": 3.58, "c": 13.851}, "sites": [["Au", "2c", "1/3", "2/3", 0.25], ["Ir", "2a", 0, 0, 0], ["S", "4f", "1/3", "2/3", 0.0837]], "relaxed_in": "r²SCAN", "starting_structure": "a calculated one from the Alexandria database"}, "values": {"sites": {"Ir": {"isomer_shift_mm_per_s": -0.4, "quadrupole_splitting_mm_per_s": 2.18, "Vzz_1e21_V_per_m2": 14.1, "asymmetry": 0, "Vzz_axis": "along c"}}}, "ground_state": {"method": "r²SCAN", "program": "dft", "energy_above_hull_meV_per_atom": 0, "magnetic_order": "none"}, "notes_on_the_results": {"notes": ["The parameters are for atoms at rest. Velocities are for the γ ray of 73 keV. The splitting has the sign of eQVzz, for the ground level's tabulated quadrupole moment Q of +751 mb (Stone, IAEA, INDC(NDS)-0833, 2021).", "By Löwdin's projections in the DFT code, Ir's d orbitals hold 7.85 electrons, and dxy + dx²−y² − (dxz + dyz)/2 − dz² is −0.03, with z along the axis of Vzz. These counts move charge from anions to cations, so they compare only between sites with like neighbours, and to about 0.03 electron. A positive imbalance makes Vzz more positive, but uneven p orbitals, which aren't counted, often outweigh it.", "The isomer shift is against Ir metal, from the density at the nucleus by a straight line that is fitted to the measured shifts of 7 sites. So few sites make the known error itself unsure, and five of them are complex ions, which we calculated in salts of our own choice."]}, "run_times": {"this_property": ["r²SCAN single point with electric field gradients (8 atoms, 363 k-points): 11 s on 4 vCPUs (Intel Xeon).", "r²SCAN single point (8 atoms, 363 k-points): 8 s on 4 vCPUs (AMD EPYC).", "Together these used 76 vCPU-seconds."]}}